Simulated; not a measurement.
{"series": "Guests put into the same voids of amorphous Ti₄₂Si₈N₅₀, in which only the guest changes", "guest": "Be", "host": "amorphous Ti₄₂Si₈N₅₀", "what": "One extra Be atom, put in turn into each cell's roomiest void and the roomiest that lies 4.5 Å or more from that, and the lowest way that was found out of the place in which it comes to rest. That can be the site of a host atom, which it has pushed away. These are single hops, often uphill or with neighbours moving too, and not a path across the film.", "method": "Plane-wave PAW DFT in our DFT code, in neutral cells at the host's own lattice, with a Gaussian smearing of 0.1 eV and no vibrational terms. r²SCAN relaxed the atoms to about 0.025 eV/Å, and ran climbing-image elastic bands to 0.06, at the one k-point (¼, ¼, ¼) and without the program's default test that a top has only one unstable direction. Its energies are single points with a search for lower electronic states, on a shifted 2×2×2 mesh, with a smooth cutoff centred on 510 eV, and are extrapolated to no smearing. PBEsol and RPBE have the same structures, scaled to the host's volume in that functional, with no relaxation or search of their own, so a very low barrier can come out negative. They start from r²SCAN's state, or for a foreign guest from V to Ni afresh, with a moment on it.", "search": "The learned potential PET-MAD-S 1.6 let the guest fall, up to six times, to any lower state that it found within 2 Å or behind a barrier under 0.3 eV. It then pulled it in up to 16 directions until it rested in a well 2 Å or more away, and relaxed up to six of those paths. r²SCAN ran up to four of the lowest. From r²SCAN's start, another learned potential then made bands to up to 32 points around the guest, and r²SCAN ran up to three of the lowest. Where r²SCAN met a lower start, both searches proposed again from there, for up to six rounds in all. r²SCAN's lowest band from the last start that moves the guest 1.8 Å or more is given, with any that ends in a well preferred.", "definitions": "The solution energy is the cell's with the guest, less the host's and that of an atom of the guest's element. Where the host relaxed to a lower state once the guest was taken out, that state is the reference (host_settled_by_eV). The barrier is the path's top over its start, and the top over the element is the sum of those two. Any settling of the glass along the path counts in its top and end. An element's reference is its crystal, relaxed in each functional: hexagonal close-packed Be. A rate is (kT/h) exp(−barrier/kT), with that prefactor assumed, for a guest that is already at the start. It ignores the hop back, and so is no rate of diffusion. Neighbours lie within 0.45 Å of the sum of the two covalent radii. Charges and volumes are Bader's, and are null where the program warned of unstable basins at or beside the guest, and for Be, whose charges proved erratic. Moments are Hirshfeld's, and in a host that is otherwise no magnet a small one on the cell alone may be an artefact. atoms_near lists those within 3.6 Å of the guest, by their x, y and z from it in Å. band is at the one k-point, and gives each image's distance of the guest from its start in Å, and its energy in eV. Of the other bands, an unfinished one was usually stopped as too high, so its top is no saddle, and one to no well ends under 0.05 eV below its top. band's_warnings are the program's own codes. estimated_change_at_a_relaxed_volume_eV comes from the pressures and the bulk modulus, and isn't included in any value.", "lab_check": "This missed its check. It rests on three loose measurements of Cu's activation energy, with a mark of 25% on average. The last probably includes the energy of solution, and our mean top over the element is 58% under it. We found no value that we could use for amorphous Ta–N, Ta–Si–N, Ti–Si–N, W–N or a carbide. In 32 scored cases in metallic glasses the same barrier was on average 53% off, and too low in all. So these single hops' barriers and rates shouldn't be taken for those of long-range diffusion. No solution energy was checked.", "known_errors": "Sites differ, so in nitrides and carbides a case's mean solution energy has a standard error of about 0.24 eV (34% of its typical size), and its mean barrier one of 0.23 eV (18%). In other hosts those are 0.16 eV (26%) and 0.18 eV (16%). A missed path leaves a barrier too high, and a missed site leaves a solution energy too high and usually its barrier too low. A settling of the glass that no run exposed counts as binding, and leaves a solution energy too low. The later rounds of the search lowered the first round's top by over 0.1 eV in 161 of 791 voids. In 5% of hops the motion across the top is chiefly the host's, so the barrier of the guest's own step may differ. In 15 cases, a search twice as hard from another seed moved 90 solution energies by a mean of 0.24 eV (31% of their mean size): 22 down and 14 up by over 0.1 eV, and at worst by 2.0. It moved 88 barriers by a mean of 0.29 eV (22% of their mean size): 22 down and 24 up by over 0.1 eV, and at worst by 2.5. It moved those 15 cases' mean barriers by a mean of 0.16 eV (12% of their mean size). Going from the one k-point to the mesh moved 1309 barriers of voids and vacancies by a mean of 0.05 eV (5% of their mean size), and a 3×3×3 mesh then moved 16 voids' barriers by a mean of 0.02 eV (1% of their mean size). VASP's r²SCAN, on the same structures, differed from 23 barriers by a mean of 0.005 eV (0.5% of their mean size). The test of a top's order left 13 voids' barriers unchanged, 12 of them in metallic glasses. Three more, in trial cells of nitrides, gave no comparison, as the repeat found a lower start. No larger cell was tried.", "the_host": {"cells": "3 periodic cells with no surface, chosen from four or five for a low energy and no strong Bragg peak, though so small a cell can be partly ordered or demixed. Learned potentials quenched them from the melt (NEP89, under 1 GPa, at about 100 and 400 K/ps; PET-MAD-S 1.6 at about 200 K/ps), with springs to keep hot anions from pairing. The learned PET-MAD-S 1.6 annealed each briefly and kept whichever of 560 or more local disturbances, swaps of unlike atoms among them, lowered it, and r²SCAN relaxed it to about zero stress. Such a glass can still settle further, and a deposited film can be more porous, less pure or crystalline.", "atoms_in_a_cell": {"N": 60, "Si": 10, "Ti": 50}, "in_r²SCAN_without_spin": {"density_g_cm3": 4.37, "one_cell's_rough_bulk_modulus_GPa": 180, "states_at_the_Fermi_level_per_eV_and_atom": 0.34, "mean_Bader_charges_e": {"N": -1.82, "Si": 1.97, "Ti": 1.79}}}, "over_the_voids": {"solution_energy_eV": {"count": 6, "mean": {"r²SCAN": -0.54, "PBEsol": -0.72, "RPBE": -0.44}, "r²SCAN's_range": [-1.68, 0.08], "r²SCAN's_standard_error": 0.28, "methods'_agreement_beyond_0.05_eV": {"on_each_member's_sign": {"agree": 4, "disagree": 1, "too_close_to_tell": 1}, "on_each_pair's_order": {"agree": 13, "disagree": 0, "too_close_to_tell": 2}}}, "barrier_eV": {"count": 6, "mean": {"r²SCAN": 0.98, "PBEsol": 0.88, "RPBE": 0.93}, "r²SCAN's_range": [0.6, 1.31], "r²SCAN's_standard_error": 0.12, "methods'_agreement_beyond_0.05_eV": {"on_each_member's_sign": {"agree": 6, "disagree": 0}, "on_each_pair's_order": {"agree": 12, "disagree": 1, "too_close_to_tell": 2}}}, "top_over_the_element_eV": {"count": 6, "mean": {"r²SCAN": 0.44, "PBEsol": 0.16, "RPBE": 0.49}, "r²SCAN's_range": [-0.37, 0.88], "r²SCAN's_standard_error": 0.18, "methods'_agreement_beyond_0.05_eV": {"on_each_member's_sign": {"agree": 6, "disagree": 0}, "on_each_pair's_order": {"agree": 13, "disagree": 0, "too_close_to_tell": 2}}}}, "voids": [{"cell": 1, "solution_energy_eV": {"r²SCAN": 0.08, "PBEsol": -0.2, "RPBE": 0.19}, "barrier_eV": {"r²SCAN": 0.8, "PBEsol": 0.74, "RPBE": 0.66}, "top_over_the_element_eV": {"r²SCAN": 0.88, "PBEsol": 0.54, "RPBE": 0.85}, "end_over_start_eV": {"r²SCAN": 0.7, "PBEsol": 0.64, "RPBE": 0.59}, "log10_of_the_hop's_rate_per_s": {"100 °C": {"r²SCAN": 2.0, "PBEsol": 2.9, "RPBE": 3.9, "spread": 1.9}, "400 °C": {"r²SCAN": 7.1, "PBEsol": 7.6, "RPBE": 8.2, "spread": 1.1}}, "in_r²SCAN": {"start's_distance_from_the_void_Å": 1.4, "at_the_start": {"neighbours": {"N": {"count": 3, "shortest_Å": 1.74, "mean_Å": 1.76}, "Ti": {"count": 4, "shortest_Å": 2.47, "mean_Å": 2.67}}, "charge_e": null, "moment_μB": 0.0, "atoms_near": "N -0.34 1.71 0.05; N -0.86 -0.94 1.21; N 1.06 -1.12 -0.89; N -1.53 -0.50 -1.68; Ti -0.38 -2.44 -0.06; Ti -1.34 1.05 1.93; Ti -2.02 1.54 -0.99; Si 2.43 -0.27 -1.55; Ti -2.74 -1.01 -0.03; N 2.59 1.25 -0.74; Ti 0.02 -0.67 -2.99; Ti 1.36 2.92 -0.04; N -3.17 0.89 0.48; N 0.28 1.51 2.99"}, "host_atoms_displaced_over_1_Å_at_the_start": {}, "rise_in_the_cell's_pressure_on_insertion_GPa": 0.01, "estimated_change_at_a_relaxed_volume_eV": {"solution_energy": 0.0, "barrier": -0.01}, "at_the_top": {"neighbours": {"N": {"count": 2, "shortest_Å": 1.6, "mean_Å": 1.61}, "Ti": {"count": 2, "shortest_Å": 2.3, "mean_Å": 2.47}}, "charge_e": null, "moment_μB": 0.0, "atoms_near": "N -0.77 0.89 -1.08; N -0.17 0.36 1.58; Ti -2.18 -0.07 0.73; N -1.40 -1.95 0.15; Si 1.14 -0.55 2.21; Ti 0.95 2.00 -1.43; N 2.42 -0.45 1.01; N 2.00 0.07 -2.02; Si 2.93 0.19 -0.53; N 2.50 1.86 -0.20; Ti -1.63 2.67 -0.47; Ti -2.43 0.55 -2.18; Ti -0.91 2.26 2.33; N -2.60 1.97 1.11; N 0.24 3.44 -0.25; Ti -0.81 -3.14 -1.26; N 1.21 -2.28 2.41"}, "moving_most_across_the_top": "the guest", "at_the_end": {"neighbours": {"N": {"count": 3, "shortest_Å": 1.63, "mean_Å": 1.74}, "Si": {"count": 1, "shortest_Å": 2.28, "mean_Å": 2.28}, "Ti": {"count": 2, "shortest_Å": 2.49, "mean_Å": 2.54}}, "charge_e": null, "moment_μB": 0.0}, "jump_Å": 2.11, "neighbours_left_behind": 5, "other_atoms_that_moved_over_1_Å": [], "band": [[0.0, 0.0], [0.3, 0.31], [1.1, 0.64], [1.3, 0.63], [1.7, 0.76], [1.9, 0.72], [2.1, 0.65]], "other_bands'_tops_eV": ["0.82", "1.08 (unfinished)", "1.08 (unfinished)", "1.10 (unfinished)", "1.39 (unfinished)"], "moved_with_spin": false, "rise_in_the_cell's_pressure_from_start_to_top_GPa": 0.72}}, {"cell": 1, "solution_energy_eV": {"r²SCAN": -0.8, "PBEsol": -0.94, "RPBE": -0.62}, "barrier_eV": {"r²SCAN": 1.2, "PBEsol": 1.07, "RPBE": 1.08}, "top_over_the_element_eV": {"r²SCAN": 0.39, "PBEsol": 0.14, "RPBE": 0.45}, "end_over_start_eV": {"r²SCAN": 1.09, "PBEsol": 0.97, "RPBE": 0.96}, "log10_of_the_hop's_rate_per_s": {"100 °C": {"r²SCAN": -3.3, "PBEsol": -1.6, "RPBE": -1.6, "spread": 1.7}, "400 °C": {"r²SCAN": 4.2, "PBEsol": 5.1, "RPBE": 5.1, "spread": 0.9}}, "in_r²SCAN": {"start's_distance_from_the_void_Å": 1.3, "at_the_start": {"neighbours": {"N": {"count": 3, "shortest_Å": 1.63, "mean_Å": 1.65}, "Ti": {"count": 5, "shortest_Å": 2.51, "mean_Å": 2.73}}, "charge_e": null, "moment_μB": 0.0, "atoms_near": "N 0.67 0.01 -1.48; N -0.92 1.34 0.31; N 0.53 -0.27 1.56; Ti 0.68 1.93 1.46; Ti 0.09 2.23 -1.29; Si 2.16 -0.81 -1.32; Ti -1.69 0.29 2.05; Si 2.29 -0.12 1.67; N -2.32 -1.00 -1.33; Ti -2.60 0.94 -0.76; Ti -0.91 -0.29 -2.84; N 3.06 -0.55 0.21; N 1.95 2.58 -0.23; N -1.59 1.69 -2.44; N -0.34 -3.45 -0.55; N 2.13 -2.53 -1.26; N -3.38 0.17 1.05"}, "host_atoms_displaced_over_1_Å_at_the_start": {}, "rise_in_the_cell's_pressure_on_insertion_GPa": 0.23, "estimated_change_at_a_relaxed_volume_eV": {"solution_energy": 0.0, "barrier": 0.0}, "at_the_top": {"neighbours": {"N": {"count": 2, "shortest_Å": 1.6, "mean_Å": 1.63}, "Si": {"count": 1, "shortest_Å": 2.27, "mean_Å": 2.27}, "Ti": {"count": 4, "shortest_Å": 2.55, "mean_Å": 2.67}}, "charge_e": null, "moment_μB": 0.0, "atoms_near": "N -0.47 -1.48 0.40; N 0.48 1.43 -0.68; N 1.89 -0.92 -0.42; Si 2.06 0.81 -0.50; Ti -2.06 -1.24 -0.84; N -2.50 0.58 -0.53; Ti -1.10 1.24 -2.05; Ti 0.66 -2.34 -1.19; N -0.68 -0.87 -2.49; Ti 1.38 -2.02 1.32; N 0.40 1.38 2.78; N 2.87 1.04 1.05; N -1.09 2.93 1.18; Ti -1.50 -2.47 1.85; N 0.29 -1.79 3.06"}, "moving_most_across_the_top": "the guest", "at_the_end": {"neighbours": {"N": {"count": 3, "shortest_Å": 1.63, "mean_Å": 1.7}, "Si": {"count": 1, "shortest_Å": 2.16, "mean_Å": 2.16}, "Ti": {"count": 4, "shortest_Å": 2.46, "mean_Å": 2.57}}, "charge_e": null, "moment_μB": 0.0}, "jump_Å": 2.13, "neighbours_left_behind": 6, "other_atoms_that_moved_over_1_Å": [], "band": [[0.0, 0.0], [0.3, 0.36], [1.0, 0.77], [1.2, 0.87], [1.5, 0.73], [1.8, 1.17], [2.1, 1.07]], "other_bands'_tops_eV": ["1.17", "1.21 (to no well)", "1.32 (unfinished)", "1.42 (unfinished)"], "moved_with_spin": false, "rise_in_the_cell's_pressure_from_start_to_top_GPa": 0.03}}, {"cell": 2, "solution_energy_eV": {"r²SCAN": -1.68, "PBEsol": -1.82, "RPBE": -1.52}, "barrier_eV": {"r²SCAN": 1.31, "PBEsol": 1.16, "RPBE": 1.23}, "top_over_the_element_eV": {"r²SCAN": -0.37, "PBEsol": -0.67, "RPBE": -0.29}, "end_over_start_eV": {"r²SCAN": 0.93, "PBEsol": 0.8, "RPBE": 0.85}, "log10_of_the_hop's_rate_per_s": {"100 °C": {"r²SCAN": -4.8, "PBEsol": -2.7, "RPBE": -3.7, "spread": 2.1}, "400 °C": {"r²SCAN": 3.3, "PBEsol": 4.5, "RPBE": 3.9, "spread": 1.2}}, "host_settled_by_eV": {"r²SCAN": 0.22}, "in_r²SCAN": {"start's_distance_from_the_void_Å": 1.9, "at_the_start": {"neighbours": {"N": {"count": 2, "shortest_Å": 1.67, "mean_Å": 1.68}, "Si": {"count": 1, "shortest_Å": 2.26, "mean_Å": 2.26}, "Ti": {"count": 4, "shortest_Å": 2.44, "mean_Å": 2.72}}, "charge_e": null, "moment_μB": 0.0, "atoms_near": "N 0.55 -0.98 1.24; N -1.57 -0.20 -0.58; Si 0.82 2.03 -0.56; Ti -1.55 -1.52 1.11; N 0.87 -1.67 -1.79; Ti -1.13 -1.67 -1.91; Ti 1.64 0.03 -2.28; Ti 0.99 -2.69 0.06; N -0.63 2.72 -1.22; Ti -2.05 1.46 -1.86; Ti 2.52 -0.43 1.85; N -1.07 -3.05 -0.20; N 1.22 3.09 0.72; N 1.86 2.06 -2.02"}, "host_atoms_displaced_over_1_Å_at_the_start": {"Ti": 1}, "rise_in_the_cell's_pressure_on_insertion_GPa": 0.25, "estimated_change_at_a_relaxed_volume_eV": {"solution_energy": 0.0, "barrier": 0.0}, "at_the_top": {"neighbours": {"N": {"count": 2, "shortest_Å": 1.62, "mean_Å": 1.75}, "Si": {"count": 1, "shortest_Å": 2.18, "mean_Å": 2.18}, "Ti": {"count": 2, "shortest_Å": 2.55, "mean_Å": 2.73}}, "charge_e": null, "moment_μB": 0.0, "atoms_near": "N 0.50 -1.43 0.58; N 0.67 1.73 0.20; Si 0.69 1.43 -1.50; N -1.70 -0.62 -1.33; Ti -1.59 -1.97 0.30; Ti 2.50 -0.97 1.14; Si -2.50 0.32 1.80; N -0.69 2.27 -2.10; N 2.11 0.51 2.41; Ti 0.91 -3.08 -0.75; Ti 1.52 -0.48 -3.02; Ti 0.54 -2.78 2.04; Ti 2.19 2.41 1.27; Ti -2.11 0.96 -2.64; N 0.76 -2.21 -2.63; Ti -1.21 -2.04 -2.61; Ti -0.50 3.39 1.06"}, "moving_most_across_the_top": "the guest", "at_the_end": {"neighbours": {"N": {"count": 3, "shortest_Å": 1.69, "mean_Å": 1.72}, "Ti": {"count": 3, "shortest_Å": 2.4, "mean_Å": 2.67}}, "charge_e": null, "moment_μB": 0.0}, "jump_Å": 2.12, "neighbours_left_behind": 6, "other_atoms_that_moved_over_1_Å": ["N 1.0"], "band": [[0.0, 0.0], [0.1, 0.21], [0.5, 0.81], [0.9, 1.25], [1.5, 1.1], [1.8, 1.05], [2.1, 0.9]], "other_bands'_tops_eV": ["1.35", "1.35", "2.70 (unfinished)"], "moved_with_spin": false, "rise_in_the_cell's_pressure_from_start_to_top_GPa": -0.47}}, {"cell": 2, "solution_energy_eV": {"r²SCAN": 0.04, "PBEsol": -0.21, "RPBE": 0.04}, "barrier_eV": {"r²SCAN": 0.6, "PBEsol": 0.54, "RPBE": 0.61}, "top_over_the_element_eV": {"r²SCAN": 0.64, "PBEsol": 0.34, "RPBE": 0.65}, "end_over_start_eV": {"r²SCAN": 0.36, "PBEsol": 0.34, "RPBE": 0.33}, "log10_of_the_hop's_rate_per_s": {"100 °C": {"r²SCAN": 4.8, "PBEsol": 5.5, "RPBE": 4.7, "spread": 0.8}, "400 °C": {"r²SCAN": 8.7, "PBEsol": 9.1, "RPBE": 8.6, "spread": 0.5}}, "in_r²SCAN": {"start's_distance_from_the_void_Å": 1.4, "at_the_start": {"neighbours": {"N": {"count": 3, "shortest_Å": 1.63, "mean_Å": 1.66}, "Ti": {"count": 5, "shortest_Å": 2.37, "mean_Å": 2.6}}, "charge_e": null, "moment_μB": 0.0, "atoms_near": "N -0.60 1.01 -1.13; N -0.50 -0.42 1.51; N 1.68 -0.13 0.12; Ti 1.32 1.66 -1.07; Ti 1.25 0.67 2.07; Ti -2.24 -0.94 0.78; Ti 1.41 -1.82 1.39; Si 2.24 -1.31 -1.06; Ti -1.49 2.45 0.01; Ti -2.37 0.38 -1.92; N 0.75 2.98 0.24; N -3.07 0.73 0.17; N 1.52 -2.74 -0.49; N -2.51 -1.49 -1.37; N 1.97 -0.47 -2.57; N -0.86 -0.24 -3.45"}, "host_atoms_displaced_over_1_Å_at_the_start": {}, "rise_in_the_cell's_pressure_on_insertion_GPa": 0.62, "estimated_change_at_a_relaxed_volume_eV": {"solution_energy": -0.01, "barrier": 0.01}, "at_the_top": {"neighbours": {"N": {"count": 3, "shortest_Å": 1.57, "mean_Å": 1.74}, "Si": {"count": 1, "shortest_Å": 2.35, "mean_Å": 2.35}, "Ti": {"count": 4, "shortest_Å": 2.4, "mean_Å": 2.61}}, "charge_e": null, "moment_μB": 0.0, "atoms_near": "N -0.50 1.32 0.69; N -0.60 -0.08 -1.50; N 1.95 -0.29 -0.50; N -1.56 -1.27 0.88; Si 0.97 -0.84 -1.97; Ti -2.35 0.49 0.12; Ti 1.44 1.83 1.01; Ti -1.43 -1.93 -0.93; Si 2.39 -1.11 1.00; N 0.46 -2.44 -1.36; Ti -0.59 2.67 -0.98; N 1.96 0.07 2.20; N 1.45 2.96 -0.60; N 1.64 -2.55 1.49; Ti -1.86 -0.74 2.78; Ti -2.06 0.52 -2.80; Ti -1.35 2.63 1.97; N -2.52 2.07 -1.46"}, "moving_most_across_the_top": "the guest", "at_the_end": {"neighbours": {"N": {"count": 3, "shortest_Å": 1.57, "mean_Å": 1.63}, "Si": {"count": 1, "shortest_Å": 2.24, "mean_Å": 2.24}, "Ti": {"count": 4, "shortest_Å": 2.41, "mean_Å": 2.64}}, "charge_e": null, "moment_μB": 0.0}, "jump_Å": 2.3, "neighbours_left_behind": 6, "other_atoms_that_moved_over_1_Å": [], "band": [[0.0, 0.0], [0.1, 0.08], [0.4, 0.21], [0.7, 0.27], [1.2, 0.57], [1.7, 0.37], [2.0, 0.62], [2.2, 0.43], [2.3, 0.38]], "other_bands'_tops_eV": ["0.84", "0.88 (unfinished)", "1.23 (unfinished)", "1.24 (unfinished)"], "moved_with_spin": false, "rise_in_the_cell's_pressure_from_start_to_top_GPa": -0.41}}, {"cell": 3, "solution_energy_eV": {"r²SCAN": -0.8, "PBEsol": -0.89, "RPBE": -0.64}, "barrier_eV": {"r²SCAN": 1.24, "PBEsol": 1.16, "RPBE": 1.24}, "top_over_the_element_eV": {"r²SCAN": 0.44, "PBEsol": 0.27, "RPBE": 0.59}, "end_over_start_eV": {"r²SCAN": 0.85, "PBEsol": 0.88, "RPBE": 0.86}, "log10_of_the_hop's_rate_per_s": {"100 °C": {"r²SCAN": -3.9, "PBEsol": -2.8, "RPBE": -3.8, "spread": 1.1}, "400 °C": {"r²SCAN": 3.9, "PBEsol": 4.5, "RPBE": 3.9, "spread": 0.6}}, "in_r²SCAN": {"start's_distance_from_the_void_Å": 1.7, "at_the_start": {"neighbours": {"N": {"count": 3, "shortest_Å": 1.65, "mean_Å": 1.66}, "Ti": {"count": 5, "shortest_Å": 2.44, "mean_Å": 2.68}}, "charge_e": null, "moment_μB": 0.0, "atoms_near": "N -0.02 0.81 -1.44; N 1.38 0.34 0.87; N -1.14 -0.43 1.14; Ti 0.92 2.25 -0.17; Ti 2.01 0.12 -1.65; Si -1.32 1.06 1.99; Ti -1.32 -2.28 0.45; N 0.56 -2.59 0.81; Ti 2.27 -1.40 0.79; N -0.99 2.45 1.05; Ti 0.29 -1.02 2.69; N -1.10 -2.22 -1.49; Ti -0.81 -0.62 -2.85; Ti 0.87 -2.63 -1.35; N 2.88 1.93 -0.73; N 2.80 -1.89 -1.16; N 0.96 -1.42 -3.14"}, "host_atoms_displaced_over_1_Å_at_the_start": {}, "rise_in_the_cell's_pressure_on_insertion_GPa": -0.03, "estimated_change_at_a_relaxed_volume_eV": {"solution_energy": 0.0, "barrier": 0.0}, "at_the_top": {"neighbours": {"N": {"count": 2, "shortest_Å": 1.61, "mean_Å": 1.66}, "Ti": {"count": 5, "shortest_Å": 2.48, "mean_Å": 2.78}}, "charge_e": null, "moment_μB": 0.0, "atoms_near": "N 1.26 -0.57 -0.82; N 0.27 0.88 1.46; N -2.35 0.36 -0.27; Ti 2.30 0.82 0.44; N -0.78 1.48 -2.03; Si -0.04 -0.39 2.60; N 0.08 -1.92 1.89; Ti -2.01 1.13 1.53; Ti 1.12 0.94 -2.38; Ti 0.03 2.84 -0.50; Ti -2.47 -1.48 -0.66; Ti 0.50 -2.02 -2.28; N 2.01 2.29 -1.00; N -1.71 -0.42 3.01; N -1.77 2.98 0.43; N -1.66 -1.89 -2.45"}, "moving_most_across_the_top": "the guest", "at_the_end": {"neighbours": {"N": {"count": 3, "shortest_Å": 1.68, "mean_Å": 1.74}, "Ti": {"count": 7, "shortest_Å": 2.48, "mean_Å": 2.78}}, "charge_e": null, "moment_μB": 0.0}, "jump_Å": 2.91, "neighbours_left_behind": 7, "other_atoms_that_moved_over_1_Å": [], "band": [[0.0, 0.0], [0.4, 0.37], [0.8, 0.44], [0.8, 0.22], [0.6, 0.55], [0.9, 0.68], [1.5, 0.9], [2.0, 1.27], [2.5, 1.15], [2.9, 0.87]], "other_bands'_tops_eV": ["1.27", "1.84 (unfinished)", "2.59 (unfinished)", "1.53 (unfinished)"], "moved_with_spin": false, "rise_in_the_cell's_pressure_from_start_to_top_GPa": -0.45}}, {"cell": 3, "solution_energy_eV": {"r²SCAN": -0.1, "PBEsol": -0.27, "RPBE": -0.07}, "barrier_eV": {"r²SCAN": 0.75, "PBEsol": 0.63, "RPBE": 0.76}, "top_over_the_element_eV": {"r²SCAN": 0.65, "PBEsol": 0.37, "RPBE": 0.69}, "end_over_start_eV": {"r²SCAN": 0.28, "PBEsol": 0.21, "RPBE": 0.3}, "log10_of_the_hop's_rate_per_s": {"100 °C": {"r²SCAN": 2.8, "PBEsol": 4.3, "RPBE": 2.6, "spread": 1.7}, "400 °C": {"r²SCAN": 7.6, "PBEsol": 8.4, "RPBE": 7.4, "spread": 1.0}}, "in_r²SCAN": {"start's_distance_from_the_void_Å": 1.7, "at_the_start": {"neighbours": {"N": {"count": 3, "shortest_Å": 1.63, "mean_Å": 1.67}, "Si": {"count": 1, "shortest_Å": 2.25, "mean_Å": 2.25}, "Ti": {"count": 3, "shortest_Å": 2.53, "mean_Å": 2.61}}, "charge_e": null, "moment_μB": 0.0, "atoms_near": "N 0.52 -0.28 -1.52; N 0.91 0.42 1.30; N -1.61 0.02 0.61; Si -0.68 0.48 2.09; Ti -1.75 -1.05 -1.49; Ti 1.37 2.13 0.06; Ti -0.22 1.33 -2.42; Si 1.90 -1.42 -1.47; Ti -2.37 1.86 -0.28; Ti 2.87 -0.38 1.13; N -2.07 0.88 -2.21; Ti -1.75 -2.20 1.44; N -1.65 -2.74 -0.41; N -1.23 -0.90 3.07"}, "host_atoms_displaced_over_1_Å_at_the_start": {}, "rise_in_the_cell's_pressure_on_insertion_GPa": 0.33, "estimated_change_at_a_relaxed_volume_eV": {"solution_energy": 0.0, "barrier": 0.0}, "at_the_top": {"neighbours": {"N": {"count": 1, "shortest_Å": 1.63, "mean_Å": 1.63}, "Si": {"count": 1, "shortest_Å": 2.38, "mean_Å": 2.38}, "Ti": {"count": 3, "shortest_Å": 2.5, "mean_Å": 2.73}}, "charge_e": null, "moment_μB": 0.0, "atoms_near": "N 0.19 1.37 0.86; Si 1.20 -0.30 -2.03; N 0.19 1.14 -2.10; Ti 2.24 0.84 0.73; Si -1.45 1.57 1.47; N -2.52 1.14 0.12; N 2.35 -1.01 1.10; Ti -2.46 -1.06 0.89; Ti 1.69 -2.26 -0.41; N 0.48 -1.91 -2.33; Ti -2.52 0.14 -1.84; Ti 0.53 3.07 -0.50; N -2.51 -1.69 -0.93; N -2.00 0.23 2.56; Ti -1.13 -2.87 -1.50"}, "moving_most_across_the_top": "the guest", "at_the_end": {"neighbours": {"N": {"count": 3, "shortest_Å": 1.68, "mean_Å": 1.81}, "Ti": {"count": 5, "shortest_Å": 2.43, "mean_Å": 2.63}}, "charge_e": null, "moment_μB": 0.0, "cell's_moment_μB": 0.2}, "jump_Å": 3.03, "neighbours_left_behind": 6, "other_atoms_that_moved_over_1_Å": [], "band": [[0.0, 0.0], [0.8, 0.32], [1.4, 0.77], [1.9, 0.62], [2.4, 0.4], [2.6, 0.39], [3.0, 0.29]], "other_bands'_tops_eV": ["0.77", "1.31 (unfinished)", "1.31 (unfinished)"], "moved_with_spin": false, "rise_in_the_cell's_pressure_from_start_to_top_GPa": -0.7}}], "run_times": ["a search for paths on the learned potential PET-MAD-S 1.6 (121 atoms): 2,905 s on 16 vCPUs (Intel Xeon).", "r²SCAN relaxations and elastic bands in our DFT code, for a guest in a void, 13 runs (121 atoms): 23 to 71 s each on one H100.", "searches for saddles and their ends with a learned potential, and not DFT, 6 runs (121 atoms): 80 to 167 s each on one shared H100.", "a search for paths on the learned potential PET-MAD-S 1.6 (121 atoms): 2,221 s on 4 vCPUs (AMD EPYC).", "searches for lower electronic states, and single points in r²SCAN, PBEsol and RPBE, in our DFT code, 8 runs (120 to 121 atoms): 41 to 144 s each on one H100.", "r²SCAN relaxation of an element's crystal in our DFT code (2 atoms): 7 s on 8 vCPUs (AMD EPYC).", "PBEsol relaxation of an element's crystal in our DFT code (2 atoms): 6 s on 8 vCPUs (AMD EPYC).", "RPBE relaxation of an element's crystal in our DFT code (2 atoms): 6 s on 8 vCPUs (AMD EPYC).", "searches for lower electronic states, and single points in r²SCAN, PBEsol and RPBE, in our DFT code, 2 runs (120 atoms): 40 to 43 s each on one H200."]}